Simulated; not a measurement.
{"formula": "ZnCoP2O7", "space_group": "P-1", "property": "band gap", "method": {"name": "HSE06, without phonons or spin–orbit coupling", "program": "dft", "known_error": "In our tests on 44 magnetic insulators of 3d metals, HSE06 missed the measured gap, mostly an edge of absorption, by 0.7 eV on average, and was usually too wide."}, "notes": ["Whether the gap is direct is judged in the zone of the magnetic cell, which is twice as large as the crystal's primitive cell and folds its bands.", "Excitations within a partly filled d shell can absorb light far below this gap.", "The remaining notes are on the crystal's structure and ground state.", "r²SCAN+U can choose the wrong magnetic order, or give one to a crystal that really has none."], "caution": "The crystal's structure or ground state is in some doubt; see the notes after the results.", "structure": {"cell": {"a": 6.155, "b": 6.373, "c": 6.713, "alpha": 67.73, "beta": 78.72, "gamma": 81.14}, "sites": [["Zn", "2i", 0.0589, 0.2218, 0.2842], ["Co", "2i", 0.3471, 0.4009, 0.7302], ["P", "2i", 0.1485, 0.709, 0.2688], ["P", "2i", 0.41, 0.8584, 0.8263], ["O", "2i", -0.0085, 0.5783, 0.2172], ["O", "2i", 0.0298, 0.8687, 0.3853], ["O", "2i", 0.2751, 0.7176, 0.762], ["O", "2i", 0.2596, 0.8805, 0.046], ["O", "2i", 0.3263, 0.5426, 0.386], ["O", "2i", 0.366, 0.2669, 0.1043], ["O", "2i", 0.4241, 0.1006, 0.678]], "relaxed_in": "r²SCAN+U (U = 2.3 eV on Co)", "starting_structure": "a calculated one from the Materials Project"}, "values": {"band_gap_eV": 4.89, "gap_type": "indirect, but nearly direct", "least_direct_gap_eV": 4.91, "sizes_of_the_largest_moments_within_atomic_spheres_μB": {"Co": 2.63}}, "ground_state": {"method": "r²SCAN+U", "program": "dft", "energy_above_hull_meV_per_atom": 18, "band_gap_eV": 3.67, "magnetic_order": "antiferromagnetic"}, "notes_on_the_results": {"notes": ["The remaining notes are on the crystal's structure and ground state.", "The crystal lies 18 meV per atom above another structure of this formula, one from the Materials Project in space group P2_1/c."]}, "run_times": {"this_property": ["HSE06 single point with band energies (44 atoms, 12 k-points, bands at 7 k-points, spin-polarised): 1.9 min on 16 vCPUs (AMD EPYC)."]}}